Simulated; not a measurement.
{"material": "amorphous HfSiO₄", "defect": "In in place of Si", "method": "These results are calculated by density functional theory, in the hybrid HSE06 unless a key names another functional. The film is modelled by 6 periodic cells, with no surface, which were chosen from 8 for a low energy, a wide gap and few dangling bonds. First the learned potential PET-MAD-S 1.6 quenched them from the melt at about 70 K/ps, with springs to keep hot anions from pairing. r²SCAN then aged each by keeping whichever of over 100 local disturbances lowered it, and r²SCAN+rVV10 relaxed it to zero stress. Plain r²SCAN then relaxed its atoms once more. Each site is a random Si atom of a cell. The film only relaxes about the defect, and isn't melted or annealed with it, so an impurity that was there during growth may be bonded otherwise. Our plane-wave PAW DFT code relaxed each charge at fixed volume and spin, first in r²SCAN (500 eV) from distorted starts and from the neighbouring charges' structures, and then in HSE06 (450 eV) from the best of those, at Γ. Spin–orbit coupling and zero-point motion are left out. Charged cells have Kumagai and Oba's correction, and vertical levels that of Gake et al., both in our own code, with the film's dielectric constants from perturbation theory in r²SCAN, at Γ in one to three of its cells.", "known_error": "In our tests, mostly on vacancies, H and main-group guests in oxides and nitrides, a site's thermodynamic level in HSE06 moved by 0.05 eV in VASP at the same structures (root mean square), by 0.2 in a cell four times as large, and by 0.2 with 60% more starts, which moved a mean of six sites by 0.1. Most hardly moved, and a few by 1 eV or more. Those starts moved HSE06's vertical levels by 0.4 eV, and formation energies in both HSE06 and r²SCAN by 0.2, apart from two sites in Si₃N₄. Where we compared them, HSE06's gaps of such cells lay from about 1.5 eV under measured ones (SiO₂ and AlN) to about 1 over (Nb₂O₅), so whether a level near an edge is in a real film's gap isn't settled.", "check_against_measurements": "In HSE06, eleven vertical levels in amorphous oxides were 0.9 eV from measured absorption, photoemission and detrapping energies (root mean square), which misses our bar of 0.6, though an absorption also has the attraction that these leave out. The error in a change was 1.2 eV, against 2.1 for predicting none. HSE06's thermodynamic levels in two silicate glasses failed against redox potentials in melts: under 80% of pairs were in order, and changes were worse than predicting none. A melt compensates each charge and these cells don't, and the errors follow the defect's charge, by about 1 eV for each unit.", "definitions": "A level is the Fermi level at which two relaxed charges are equal in energy, whatever barrier lies between them. A vertical level keeps the atoms of its first charge, and has no attraction between electron and hole. Each method's edges are its own highest filled and lowest empty levels of the same cell with nothing added. They can be tail states, and they and the film's own traps can lie on the miscoordinated atoms that a fast quench leaves. U is the level at which a charge gains an electron less that at which it loses one. It is given only at sites where every carrier is on or beside the defect, and the spin on the In changes in both steps with no bond between anions made or broken, so its mean needn't be the difference of the mean levels. A carrier counts as spread if under about half of it lies in a sphere of 15 atoms' volume. So small a cell can't hold a shallow, hydrogen-like state. A state with no unpaired electron is spin-restricted. Each method has its own state of each charge, which is the lowest that it found, except that one with a spread carrier has to be 0.7 eV lower to count, and one with a carrier trapped elsewhere 0.5 eV. Charges that weren't tried can be lower, as the film itself can trap further carriers. A bond is any contact within 0.45 Å of the covalent radii's sum that no third atom bridges at over 80°. Formation energies have the Fermi level at the method's own valence edge, and exchange atoms with tetragonal In and Si. They leave out what the glass itself gained, where undoing the defect shows a gain. If the In held all the change, its formal valence would be the charge plus 4. An atom's spin or share is that in its Voronoi cell.", "charges_tried": ["0", "−1", "−2", "−3"], "site": "6 of 6", "place_angstrom": [8.6, 2.3, 6.36], "bonds_of_the_Si_that_was_there_in_r2scan": "O at 1.57, O at 1.64, O at 1.66, O at 1.66 Å", "the_host_cells_atoms_by_number_of_bonds_in_r2scan": {"Hf": {"5": 3, "6": 12, "7": 3}, "O": {"2": 36, "3": 36}, "Si": {"4": 18}}, "structure_before_relaxing_made_from_the_r2scan_host": {"lattice_angstrom": [[11.503, -0.005, 0.246], [-0.005, 11.708, -0.087], [0.246, -0.087, 11.244]], "positions_angstrom": {"Hf1": [4.73, 9.12, 5.4], "Hf2": [11.22, 11.03, 1.56], "Hf3": [3.26, 10.63, 8.06], "Hf4": [6.1, 2.56, 10.02], "Hf5": [11.15, 4.14, 5.41], "Hf6": [0.31, 0.24, 9.45], "Hf7": [7.0, 9.18, 3.42], "Hf8": [7.96, 3.81, 1.02], "Hf9": [5.01, 0.48, 4.88], "Hf10": [8.44, 10.36, 5.98], "Hf11": [10.75, 2.57, 1.66], "Hf12": [3.76, 6.9, 3.51], "Hf13": [0.2, 5.58, 2.58], "Hf14": [6.19, 4.19, 4.73], "Hf15": [1.15, 3.53, 7.86], "Hf16": [9.31, 4.44, 9.1], "Hf17": [8.78, 1.14, 3.91], "Hf18": [2.84, 3.65, 4.81], "O19": [5.08, 11.12, 8.54], "O20": [7.39, 2.62, 5.31], "O21": [8.07, 10.08, 10.47], "O22": [9.92, 3.2, 11.4], "O23": [4.56, 1.51, 2.3], "O24": [4.51, 2.45, 4.93], "O25": [8.38, 10.76, 4.04], "O26": [1.13, 10.72, 4.95], "O27": [1.14, 11.14, 7.56], "O28": [5.47, 7.88, 3.83], "O29": [8.85, 7.53, 6.06], "O30": [4.18, 7.17, 1.52], "O31": [2.45, 2.82, 10.64], "O32": [10.13, 10.99, 9.15], "O33": [10.37, 10.15, 6.42], "O34": [10.85, 6.95, 7.58], "O35": [1.98, 6.53, 2.33], "O36": [0.61, 4.25, 0.92], "O37": [5.68, 4.45, 6.58], "O38": [0.27, 2.0, 8.65], "O39": [9.81, 2.66, 5.28], "O40": [4.0, 8.75, 7.37], "O41": [4.64, 1.43, 10.72], "O42": [2.02, 6.72, 7.61], "O43": [6.63, 2.12, 0.71], "O44": [2.31, 2.56, 3.18], "O45": [0.53, 8.11, 9.31], "O46": [8.84, 2.58, 2.45], "O47": [6.76, 9.24, 5.72], "O48": [8.51, 5.93, 8.13], "O49": [2.34, 0.88, 1.07], "O50": [6.34, 3.58, 2.67], "O51": [1.36, 5.11, 4.4], "O52": [9.48, 10.23, 1.32], "O53": [10.56, 0.79, 2.93], "O54": [6.78, 1.02, 3.3], "O55": [6.97, 9.44, 1.51], "O56": [10.72, 6.71, 1.57], "O57": [3.85, 10.98, 6.02], "O58": [3.78, 7.14, 5.62], "O59": [7.65, 5.52, 4.67], "O60": [10.01, 5.72, 10.44], "O61": [7.64, 3.94, 10.27], "O62": [2.98, 5.41, 11.24], "O63": [4.44, 6.16, 8.07], "O64": [8.8, 0.68, 6.1], "O65": [1.87, 8.01, 0.22], "O66": [6.29, 0.24, 6.39], "O67": [1.07, 8.8, 6.71], "O68": [2.98, 0.01, 3.55], "O69": [2.47, 0.39, 9.62], "O70": [3.12, 4.03, 7.05], "O71": [11.27, 0.98, 0.4], "O72": [0.74, 10.19, 10.8], "O73": [3.01, 9.03, 3.99], "O74": [6.84, 1.36, 8.74], "O75": [4.89, 3.74, 9.03], "O76": [7.73, 10.74, 7.99], "O77": [4.26, 5.01, 4.05], "O78": [1.16, 2.95, 5.82], "O79": [8.34, 5.67, 1.42], "O80": [8.46, 7.83, 3.58], "O81": [10.28, 5.95, 4.47], "O82": [1.17, 4.69, 9.47], "O83": [10.96, 4.36, 7.49], "O84": [5.42, 10.47, 3.91], "O85": [8.8, 7.98, 0.19], "O86": [8.98, 8.61, 8.41], "O87": [11.08, 3.72, 3.33], "O88": [8.7, 2.96, 7.78], "O89": [1.09, 10.15, 2.43], "O90": [2.82, 9.36, 9.46], "Si91": [2.98, 1.28, 2.51], "Si92": [3.53, 7.18, 7.22], "Si93": [1.56, 8.88, 10.3], "Si94": [0.46, 10.25, 6.33], "Si95": [6.07, 2.03, 2.23], "Si96": [6.41, 0.03, 7.99], "Si97": [2.75, 6.85, 0.89], "Si98": [9.26, 7.24, 7.6], "Si99": [3.07, 1.34, 10.81], "Si100": [0.71, 7.64, 7.78], "Si101": [1.84, 4.31, 10.87], "Si102": [9.43, 6.55, 0.59], "Si103": [4.55, 4.57, 7.71], "Si104": [8.79, 6.67, 4.64], "Si105": [8.82, 10.08, 9.07], "Si106": [8.27, 9.43, 0.6], "Si107": [2.06, 10.32, 3.7], "In108": [8.6, 2.3, 6.36]}}, "gap_in_hse06_ev": 5.85, "gap_in_r2scan_ev": 4.68, "levels": [{"charges": "0/−1", "above_valence_edge_in_hse06_ev": 1.25, "below_conduction_edge_in_hse06_ev": 4.61, "above_valence_edge_in_r2scan_ev": 0.49, "notes_on_hse06": ["Here a carrier lies mainly on the film's atoms beyond the defect's first neighbours at charge 0, in a trap that the film has anyway or that the defect made."]}, {"charges": "−1/−2", "above_valence_edge_in_hse06_ev": 5.02, "below_conduction_edge_in_hse06_ev": 0.83, "above_valence_edge_in_r2scan_ev": 4.14}, {"charges": "−2/−3", "above_valence_edge_in_hse06_ev": 4.28, "below_conduction_edge_in_hse06_ev": 1.57, "above_valence_edge_in_r2scan_ev": 3.63}, {"charges": "−1/−3", "above_valence_edge_in_hse06_ev": 4.65, "below_conduction_edge_in_hse06_ev": 1.2, "above_valence_edge_in_r2scan_ev": 3.89}], "vertical_levels": [{"from_charge": "−2", "to_charge": "−1", "above_valence_edge_in_hse06_ev": 3.4, "below_conduction_edge_in_hse06_ev": 2.46}, {"from_charge": "−2", "to_charge": "−3", "above_valence_edge_in_hse06_ev": 6.17, "below_conduction_edge_in_hse06_ev": -0.32, "notes_on_hse06": ["Here it lies within the conduction band."]}, {"from_charge": "−3", "to_charge": "−2", "above_valence_edge_in_hse06_ev": 2.63, "below_conduction_edge_in_hse06_ev": 3.23}], "u_by_charge_in_hse06_ev": {"−2": -0.74}, "states_in_hse06": [{"charge": "0", "unpaired_electrons": 1, "carriers": "some trapped elsewhere in the film", "lowest_of_the_charges_tried_at_fermi_levels": "below 1.25 eV", "formation_energy_in_r2scan_ev": 4.85, "bonds_of_the_added_In": "O at 1.98, O at 2.06, O at 2.12, O at 2.19, O at 2.49 Å", "atoms_with_most_spin": [{"atom": "O84", "spin": 0.56, "from_the_added_atom_angstrom": 4.9, "bonds": "Hf at 2.11, Hf at 2.20, Hf at 2.20 Å"}, {"atom": "O47", "spin": 0.45, "from_the_added_atom_angstrom": 5.1, "bonds": "Hf at 2.11, Hf at 2.13, Hf at 2.31 Å"}], "other_minima": [{"uncorrected_energy_over_this_in_hse06_ev": 0.24, "unpaired_electrons": 1}, {"uncorrected_energy_over_this_in_hse06_ev": 0.34, "unpaired_electrons": 1}, {"uncorrected_energy_over_this_in_hse06_ev": 0.84, "unpaired_electrons": 1, "carriers": "on or beside the defect"}], "unpaired_electrons_tried_in_either_method": [1], "starts": {"HSE06": 5, "r²SCAN": 12}, "largest_force_ev_per_angstrom": 0.019, "relaxed_positions_of_atoms_that_moved_over_0.15_angstrom": {"Hf1": [4.61, 9.28, 5.26], "Hf3": [3.51, 10.7, 8.15], "Hf4": [6.5, 2.72, 9.93], "Hf5": [11.07, 3.83, 5.44], "Hf7": [7.12, 9.11, 3.3], "Hf8": [7.89, 3.84, 1.31], "Hf9": [5.7, 0.84, 5.4], "Hf10": [8.6, 10.15, 5.93], "Hf12": [3.77, 6.93, 3.31], "Hf13": [0.12, 5.48, 2.72], "Hf14": [5.95, 4.23, 4.74], "Hf15": [0.97, 3.42, 7.96], "Hf16": [9.44, 4.57, 9.69], "Hf17": [8.9, 0.96, 3.93], "O19": [5.3, 10.79, 8.87], "O20": [6.84, 2.71, 5.57], "O21": [8.05, 9.59, 10.35], "O22": [9.83, 3.33, 11.5], "O23": [4.62, 1.41, 2.17], "O24": [4.41, 2.19, 4.8], "O25": [8.7, 10.48, 3.97], "O26": [1.32, 10.83, 4.98], "O27": [1.3, 10.93, 7.62], "O28": [5.41, 8.08, 3.54], "O29": [8.87, 7.43, 6.22], "O30": [4.04, 7.03, 1.29], "O31": [2.03, 2.91, 10.37], "O32": [10.16, 10.94, 9.32], "O33": [10.48, 10.57, 6.4], "O34": [10.98, 6.72, 7.66], "O36": [0.45, 4.26, 1.0], "O37": [4.42, 4.35, 6.13], "O38": [0.14, 1.77, 8.49], "O39": [9.71, 2.28, 5.34], "O40": [3.94, 8.8, 7.19], "O41": [4.61, 2.14, 10.45], "O42": [2.11, 6.76, 7.38], "O45": [0.72, 8.21, 9.11], "O46": [8.85, 2.4, 2.47], "O47": [6.72, 9.26, 5.57], "O48": [8.66, 5.94, 8.45], "O49": [2.46, 1.17, 0.82], "O50": [6.3, 3.51, 2.84], "O51": [1.24, 4.98, 4.4], "O52": [9.54, 10.21, 1.01], "O54": [6.85, 1.05, 3.44], "O55": [6.97, 10.16, 1.61], "O56": [10.56, 6.85, 2.01], "O57": [4.25, 11.13, 6.17], "O58": [3.94, 7.18, 5.44], "O59": [7.41, 5.51, 5.01], "O60": [9.63, 6.09, 10.99], "O61": [7.54, 4.29, 10.72], "O62": [2.54, 5.47, 10.98], "O63": [4.53, 6.18, 7.91], "O64": [8.05, 0.36, 5.82], "O66": [6.21, 0.98, 7.39], "O67": [0.79, 8.72, 6.43], "O68": [2.77, -0.1, 3.09], "O69": [2.64, 0.55, 9.48], "O70": [2.88, 4.03, 8.12], "O72": [0.91, 10.22, 10.75], "O74": [7.18, 0.83, 9.75], "O75": [5.57, 3.8, 8.5], "O77": [4.15, 5.02, 3.72], "O78": [1.33, 2.99, 5.95], "O79": [8.3, 5.58, 2.1], "O80": [8.42, 7.7, 3.83], "O81": [10.1, 5.64, 4.66], "O82": [0.3, 4.58, 9.6], "O83": [10.73, 4.07, 7.41], "O84": [5.84, 10.64, 4.22], "O85": [8.19, 8.04, 1.23], "O86": [9.33, 8.64, 8.29], "O87": [11.01, 3.57, 3.36], "O88": [8.36, 3.02, 8.74], "O89": [0.82, 9.92, 2.53], "O90": [3.03, 9.38, 9.51], "Si91": [3.04, 1.28, 2.33], "Si92": [3.63, 7.19, 7.04], "Si93": [1.69, 8.91, 10.21], "Si96": [6.58, -0.05, 8.59], "Si97": [2.54, 6.78, 0.78], "Si98": [9.41, 7.12, 7.72], "Si99": [3.11, 1.68, 10.59], "Si100": [0.78, 7.63, 7.61], "Si101": [1.39, 4.35, 10.79], "Si102": [9.14, 6.69, 1.25], "Si103": [4.37, 4.54, 7.77], "Si104": [8.69, 6.5, 4.84], "Si106": [8.11, 9.57, 0.68], "Si107": [1.95, 10.33, 3.58], "In108": [8.31, 2.22, 6.94]}}, {"charge": "−1", "unpaired_electrons": 0, "lowest_of_the_charges_tried_at_fermi_levels": "above 1.25 eV and below 4.65 eV", "formation_energy_in_r2scan_ev": 5.34, "correction_included_in_hse06_ev": 0.04, "bonds_of_the_added_In": "O at 1.98, O at 2.06, O at 2.14, O at 2.14, O at 2.39 Å", "other_minima": [{"uncorrected_energy_over_this_in_hse06_ev": 0.25, "unpaired_electrons": 0}], "unpaired_electrons_tried_in_either_method": [0], "starts": {"HSE06": 4, "r²SCAN": 16}, "largest_force_ev_per_angstrom": 0.037, "relaxed_positions_of_atoms_that_moved_over_0.15_angstrom": {"Hf1": [4.71, 9.32, 5.32], "Hf3": [3.51, 10.68, 8.18], "Hf4": [6.51, 2.74, 9.91], "Hf5": [11.03, 3.87, 5.45], "Hf6": [0.42, 0.13, 9.47], "Hf8": [7.94, 3.84, 1.25], "Hf9": [5.62, 0.79, 5.33], "Hf10": [8.54, 10.13, 5.96], "Hf12": [3.75, 7.0, 3.36], "Hf13": [0.11, 5.49, 2.72], "Hf14": [5.95, 4.29, 4.68], "Hf15": [1.0, 3.4, 7.95], "Hf16": [9.51, 4.52, 9.56], "Hf17": [8.88, 0.98, 3.94], "Hf18": [2.84, 3.61, 4.66], "O19": [5.32, 10.79, 8.89], "O20": [6.76, 2.72, 5.5], "O21": [8.05, 9.7, 10.35], "O24": [4.29, 2.14, 4.81], "O25": [8.66, 10.53, 3.99], "O26": [1.32, 10.84, 5.01], "O27": [1.3, 10.93, 7.65], "O28": [5.4, 8.08, 3.6], "O30": [4.02, 7.08, 1.33], "O31": [2.06, 2.9, 10.41], "O32": [10.2, 10.92, 9.31], "O33": [10.47, 10.55, 6.42], "O34": [10.97, 6.75, 7.66], "O36": [0.44, 4.26, 0.99], "O37": [4.43, 4.36, 6.1], "O38": [0.16, 1.77, 8.53], "O39": [9.66, 2.33, 5.35], "O41": [4.62, 2.15, 10.44], "O42": [2.11, 6.76, 7.42], "O44": [2.33, 2.57, 3.03], "O45": [0.72, 8.23, 9.12], "O46": [8.87, 2.41, 2.45], "O48": [8.66, 5.93, 8.39], "O49": [2.5, 1.13, 0.82], "O51": [1.2, 5.01, 4.42], "O52": [9.52, 10.21, 1.08], "O55": [6.95, 9.99, 1.58], "O56": [10.65, 6.89, 1.93], "O57": [4.22, 11.13, 6.24], "O58": [3.93, 7.18, 5.48], "O59": [7.41, 5.56, 4.96], "O60": [9.81, 5.96, 10.9], "O61": [7.59, 4.3, 10.67], "O62": [2.57, 5.46, 11.02], "O63": [4.52, 6.16, 7.92], "O64": [8.01, 0.37, 5.79], "O65": [1.72, 8.01, 0.22], "O66": [6.18, 0.98, 7.37], "O67": [0.82, 8.73, 6.44], "O68": [2.76, -0.08, 3.12], "O69": [2.65, 0.54, 9.5], "O70": [2.91, 3.97, 8.09], "O74": [7.17, 0.86, 9.73], "O75": [5.6, 3.8, 8.46], "O77": [4.13, 5.04, 3.72], "O78": [1.28, 3.0, 5.92], "O79": [8.45, 5.56, 2.02], "O80": [8.33, 7.78, 3.75], "O81": [10.07, 5.69, 4.59], "O82": [0.38, 4.57, 9.57], "O83": [10.73, 4.09, 7.46], "O84": [5.6, 10.73, 4.13], "O85": [8.33, 7.93, 0.9], "O86": [9.26, 8.64, 8.27], "O87": [11.02, 3.56, 3.38], "O88": [8.35, 3.0, 8.69], "O89": [0.84, 9.92, 2.56], "O90": [3.03, 9.38, 9.57], "Si91": [3.04, 1.3, 2.35], "Si92": [3.63, 7.19, 7.07], "Si96": [6.57, -0.02, 8.58], "Si97": [2.54, 6.78, 0.82], "Si98": [9.4, 7.13, 7.67], "Si99": [3.14, 1.67, 10.6], "Si100": [0.78, 7.64, 7.62], "Si101": [1.42, 4.34, 10.8], "Si102": [9.28, 6.64, 1.11], "Si103": [4.38, 4.52, 7.73], "Si104": [8.67, 6.58, 4.75], "Si106": [8.14, 9.49, 0.65], "In108": [8.18, 2.2, 6.89]}}, {"charge": "−2", "unpaired_electrons": 1, "carriers": "on or beside the defect", "formation_energy_in_r2scan_ev": 9.48, "correction_included_in_hse06_ev": 0.4, "bonds_of_the_added_In": "O at 2.13, O at 2.20, O at 2.29, O at 2.38 Å", "atoms_with_most_spin": [{"atom": "In108", "spin": 0.52}, {"atom": "O88", "spin": 0.13, "from_the_added_atom_angstrom": 2.1, "bonds": "Hf at 2.02, Hf at 2.12, In at 2.13 Å"}], "other_minima": [{"uncorrected_energy_over_this_in_hse06_ev": 0.08, "unpaired_electrons": 1}, {"uncorrected_energy_over_this_in_hse06_ev": 0.27, "unpaired_electrons": 1}], "unpaired_electrons_tried_in_either_method": [1], "starts": {"HSE06": 4, "r²SCAN": 17}, "largest_force_ev_per_angstrom": 0.039, "relaxed_positions_of_atoms_that_moved_over_0.15_angstrom": {"Hf1": [4.73, 9.32, 5.28], "Hf3": [3.52, 10.72, 8.15], "Hf4": [6.46, 2.84, 10.02], "Hf5": [11.05, 3.74, 5.39], "Hf8": [7.85, 3.88, 1.44], "Hf9": [5.73, 0.76, 5.38], "Hf10": [8.51, 10.09, 6.0], "Hf12": [3.79, 6.95, 3.36], "Hf13": [0.1, 5.49, 2.74], "Hf14": [5.95, 4.1, 4.86], "Hf15": [0.89, 3.46, 7.94], "Hf16": [9.32, 4.66, 9.82], "Hf17": [8.86, 0.91, 3.97], "O19": [5.28, 10.81, 8.96], "O20": [6.95, 2.65, 5.64], "O21": [8.08, 9.53, 10.37], "O22": [9.75, 3.35, 11.54], "O23": [4.59, 1.4, 2.16], "O24": [4.49, 2.26, 4.79], "O25": [8.72, 10.42, 4.0], "O26": [1.3, 10.77, 5.01], "O27": [1.27, 10.94, 7.63], "O28": [5.42, 8.07, 3.55], "O29": [8.92, 7.27, 6.21], "O30": [4.03, 7.01, 1.32], "O31": [2.0, 2.92, 10.46], "O32": [10.15, 10.91, 9.34], "O33": [10.42, 10.67, 6.41], "O34": [10.93, 6.72, 7.83], "O36": [0.38, 4.31, 0.99], "O37": [4.39, 4.34, 6.22], "O38": [0.12, 1.8, 8.53], "O39": [9.79, 2.16, 5.26], "O40": [3.89, 8.83, 7.21], "O41": [4.57, 2.15, 10.52], "O42": [2.05, 6.82, 7.34], "O43": [6.65, 2.24, 0.85], "O45": [0.74, 8.23, 9.16], "O46": [8.84, 2.4, 2.51], "O48": [8.57, 6.07, 8.6], "O49": [2.42, 1.12, 0.85], "O50": [6.27, 3.52, 2.89], "O51": [1.22, 4.95, 4.4], "O52": [9.6, 10.14, 1.0], "O53": [10.61, 0.66, 2.86], "O55": [7.02, 10.21, 1.63], "O56": [10.6, 6.95, 2.09], "O57": [4.22, 11.13, 6.21], "O58": [3.96, 7.18, 5.47], "O59": [7.39, 5.45, 5.0], "O60": [9.66, 6.15, 11.1], "O61": [7.45, 4.44, 10.91], "O62": [2.49, 5.5, 11.0], "O64": [7.86, 0.24, 5.74], "O66": [6.05, 0.96, 7.41], "O67": [0.62, 8.73, 6.48], "O68": [2.76, -0.12, 3.14], "O69": [2.61, 0.57, 9.5], "O70": [2.78, 4.1, 8.17], "O72": [0.94, 10.25, 10.77], "O74": [7.1, 0.94, 9.77], "O75": [5.44, 3.9, 8.66], "O77": [4.12, 5.02, 3.78], "O78": [1.32, 2.97, 5.95], "O79": [8.41, 5.58, 2.21], "O80": [8.35, 7.69, 3.86], "O81": [10.07, 5.58, 4.6], "O82": [0.25, 4.58, 9.61], "O83": [10.7, 4.09, 7.33], "O84": [5.66, 10.69, 4.14], "O85": [8.16, 8.03, 1.28], "O86": [9.22, 8.72, 8.13], "O87": [11.04, 3.54, 3.33], "O88": [8.21, 3.24, 8.89], "O89": [0.84, 9.91, 2.54], "O90": [3.05, 9.39, 9.54], "Si91": [3.02, 1.25, 2.36], "Si92": [3.59, 7.23, 7.05], "Si93": [1.72, 8.93, 10.24], "Si96": [6.51, 0.02, 8.63], "Si97": [2.53, 6.78, 0.82], "Si98": [9.36, 7.12, 7.74], "Si99": [3.08, 1.68, 10.64], "Si101": [1.35, 4.37, 10.8], "Si102": [9.18, 6.74, 1.36], "Si103": [4.27, 4.59, 7.84], "Si104": [8.66, 6.44, 4.81], "Si106": [8.14, 9.55, 0.71], "In108": [8.47, 2.07, 7.13]}}, {"charge": "−3", "unpaired_electrons": 0, "carriers": "on or beside the defect", "lowest_of_the_charges_tried_at_fermi_levels": "above 4.65 eV", "formation_energy_in_r2scan_ev": 13.11, "correction_included_in_hse06_ev": 0.93, "bonds_of_the_added_In": "O at 2.30, O at 2.52 Å", "other_minima": [{"uncorrected_energy_over_this_in_hse06_ev": 0.08, "unpaired_electrons": 0}, {"uncorrected_energy_over_this_in_hse06_ev": 0.16, "unpaired_electrons": 0}], "unpaired_electrons_tried_in_either_method": [0, 2], "starts": {"HSE06": 3, "r²SCAN": 24}, "largest_force_ev_per_angstrom": 0.031, "relaxed_positions_of_atoms_that_moved_over_0.15_angstrom": {"Hf1": [4.73, 9.28, 5.38], "Hf3": [3.5, 10.69, 8.18], "Hf4": [6.35, 2.75, 10.04], "Hf5": [11.06, 3.71, 5.28], "Hf8": [7.74, 4.0, 1.51], "Hf9": [5.75, 0.76, 5.41], "Hf10": [8.5, 10.13, 5.98], "Hf11": [10.51, 2.57, 1.54], "Hf14": [6.1, 4.01, 4.79], "Hf16": [8.78, 4.77, 9.82], "Hf17": [8.69, 1.1, 4.04], "O19": [5.29, 10.79, 8.93], "O20": [7.13, 2.38, 5.06], "O21": [8.09, 9.6, 10.29], "O22": [9.5, 3.34, 11.43], "O23": [4.58, 1.33, 2.12], "O25": [8.66, 10.44, 3.99], "O26": [1.3, 10.66, 5.05], "O27": [1.26, 10.96, 7.64], "O28": [5.44, 8.02, 3.75], "O29": [8.86, 7.07, 6.09], "O32": [10.2, 10.86, 9.26], "O33": [10.42, 10.7, 6.38], "O34": [10.76, 6.74, 7.9], "O36": [0.42, 4.28, 0.79], "O38": [0.42, 1.92, 8.59], "O39": [9.85, 2.19, 5.25], "O40": [3.85, 8.8, 7.29], "O41": [4.69, 1.66, 10.59], "O42": [1.92, 6.81, 7.45], "O44": [2.44, 2.5, 3.13], "O46": [8.77, 2.66, 2.6], "O48": [8.3, 6.26, 8.58], "O49": [2.37, 0.96, 0.94], "O50": [6.11, 3.45, 2.73], "O51": [1.3, 4.91, 4.36], "O52": [9.49, 10.26, 1.04], "O53": [10.41, 0.79, 2.77], "O54": [6.89, 0.85, 3.06], "O55": [6.96, 9.67, 1.52], "O56": [10.94, 6.95, 1.82], "O57": [4.18, 11.08, 6.25], "O59": [7.59, 5.29, 4.5], "O60": [10.14, 5.92, 10.77], "O61": [7.18, 4.58, 10.97], "O62": [2.82, 5.44, 11.22], "O64": [7.77, 0.21, 5.76], "O66": [5.95, 1.01, 7.4], "O67": [0.52, 8.73, 6.63], "O68": [2.82, -0.13, 3.29], "O72": [0.88, 10.25, 10.82], "O74": [7.16, 0.93, 9.7], "O78": [1.21, 2.76, 5.77], "O79": [8.78, 5.6, 1.9], "O80": [8.36, 7.72, 3.7], "O81": [10.22, 5.68, 4.39], "O83": [10.87, 4.14, 7.25], "O84": [5.62, 10.67, 4.19], "O85": [8.63, 7.86, 0.69], "O86": [9.11, 8.77, 7.94], "O87": [11.14, 3.53, 3.19], "O88": [7.93, 3.32, 8.81], "O89": [0.83, 10.04, 2.54], "O90": [2.97, 9.37, 9.55], "Si95": [6.06, 1.88, 2.16], "Si96": [6.49, 0.06, 8.57], "Si99": [3.15, 1.47, 10.74], "Si101": [1.71, 4.34, 10.79], "Si102": [9.62, 6.64, 0.97], "Si104": [8.75, 6.42, 4.57], "In108": [9.19, 1.8, 7.65]}}]}